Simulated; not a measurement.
{"material": "amorphous Ta₆₃Zr₃₇", "nominal_atomic_percent": {"Ta": 63.0, "Zr": 37.0}, "how_its_cells_were_made": "The learned potential PET-MAD-S 1.6 cooled 6 melts of about 100 atoms (starting temperature 2500 to 2800 K) at 20 to 180 K/ps, with its pressure corrected to DFT's, to 45% of their starting temperature, and then to 300 K in a few ps. VASP, in r²SCAN at one k-point, without spin, then relaxed each glass's atoms and volume at 0 K. So fast a quench leaves more disorder than a real glass has, and the composition may really crystallise or unmix.", "remarks": ["Some of these results are doubtful; see the notes after them."], "cells": 5, "density": {"method": "The volume that VASP's r²SCAN gave after the learned potential's quench.", "known_error": "Against 31 measured amorphous metals it was 3% high on average, and its root-mean-square error in a change was 9%.", "g_per_cm3": 12.1}, "resistivity": {"method": "Calculated by the Kubo–Greenwood formula, in r²SCAN without spin, by our plane-wave PAW DFT code, at 500 eV on a shifted 3×3×3 mesh. The formula's delta function is broadened to a half-width of 0.1 eV at 1/e of its height. The cells' conductivities are averaged over the axes and then over the cells. The structure is VASP's relaxed one, with no thermal motion, so the temperature enters only by the Fermi function. Spin–orbit coupling, localisation beyond the cell, and a real sample's impurities, voids and surfaces are left out.", "known_error": "It narrowly missed our bar on 93 measured amorphous metals with under 40% of Mn, Fe and Co. It was about 10% low on average, and the root-mean-square error of the logarithm was 26% (32% among films), against 53% for one constant. By a split made afterwards, the 71 that are based on transition metals give 21% against 28%, with 83% of clearly different pairs in the right order, where our bar is 85%. All ten that measure over 300 µΩ cm came out at 0.4 to 0.7 of that. Only one of the 93 held nitrogen, and none was a boride or phosphide of an early transition metal.", "numerical_tests": "In tests on other cells, a 4×4×4 mesh moved seven resistivities by −2 to +7%. In PBEsol, 200 atoms moved three glasses' by about 1%, and raised a better conductor's by 19%. Our own sum on VASP's matrix elements agreed within 3% in three cells, in r²SCAN and PBEsol.", "cautions": ["Some of these results are doubtful; see the notes after them."], "at_300_k_microohm_cm": 139.0, "its_standard_error_over_the_cells": 3.0, "by_cell_microohm_cm": {"1": 149.0, "2": 145.0, "3": 137.0, "4": 138.0, "5": 130.0}, "at_other_broadenings_microohm_cm": {"0.05 eV": 141.0, "0.2 eV": 136.0, "0.4 eV": 130.0}, "notes_on_the_results": {"cautions": ["In cell 1, Bragg reflections are stronger than in most of our glasses, and such partial order can lower the resistivity.", "In cells 1 and 2, the program found no broadening at which the conductivity is level at 300 K.", "Among the checked alloys that were calculated at 100 to 200 µΩ cm, one constant did as well as this method (22%), so a small difference from another such alloy may not be real."]}}, "thermal_conductivity": {"method": "The electrons' part is from the same Kubo–Greenwood sums, in r²SCAN without spin, by our plane-wave PAW DFT code. The vibrations' part is by the harmonic theory of Allen and Feldman, in r²SCAN without spin, by our plane-wave PAW DFT code. That relaxed the atoms of cells 1 and 2 again, and found the force constants by perturbation theory, at 500 eV and Γ with the levels smeared by 0.2 eV. They were interpolated to 4×4×4 wavevectors, and the theory's delta function was given a standard deviation of 0.41 to 0.42 meV. The structure is frozen at every temperature. Anharmonicity and the long free paths of sound waves are left out.", "known_error": "It failed our check on 17 totals from laboratories, with a root-mean-square error of the logarithm of 44%, against 42% for a guess from one resistivity for all. Without one paper's three Fe–Sn films, whose values are indirect, those are 27 and 39%. By a split made afterwards, the seven non-magnetic ones, all bulk glasses of Zr or Pd, give 9 and 15%, but are too few to judge by. The electrons' part has the resistivity's error. In five non-magnetic glasses the vibrations' part was 0.4 to 0.8 of what the measured total leaves after the Wiedemann–Franz law. Only room temperature was compared.", "total_at_300_k_w_per_m_k": 5.77, "electrons_part_at_300_k_w_per_m_k": 5.28, "their_lorenz_number_v2_per_k2": 2.46e-08, "vibrations_part_at_300_k_w_per_m_k": 0.49, "total_by_temperature_w_per_m_k": {"100 K": 2.17, "150 K": 3.09, "200 K": 3.99, "250 K": 4.88, "300 K": 5.77, "400 K": 7.57, "500 K": 9.38, "600 K": 11.2}}, "thermopower": {"method": "The same Kubo–Greenwood sums, in r²SCAN without spin, by our plane-wave PAW DFT code.", "known_error": "It isn't converged in the mesh or the broadening, and halving or doubling that flipped its sign in about a third of 270 alloys. In three papers' nine glasses, eight of them based on Ca or Ga, its sign was right, and its root-mean-square error was 4 µV/K, against 6 for guessing zero. It didn't follow their changes with composition.", "at_300_k_microvolt_per_k": 3.3, "its_standard_error_over_the_cells": 1.0, "at_other_broadenings_microvolt_per_k": {"0.05 eV": 5.5, "0.2 eV": 3.0}}, "density_of_states": {"method": "Our sums over the same levels, in r²SCAN without spin, by our plane-wave PAW DFT code, each broadened by exp(−x²/s²) with s = 0.15 eV, and counting both spins.", "known_error": "It wasn't checked against measurements. A measured Sommerfeld coefficient is larger than the bare one, by the electrons' coupling to vibrations and spins.", "at_the_fermi_level_per_ev_and_atom": 0.99, "bare_sommerfeld_coefficient_mj_per_k2_and_mole_of_atoms": 2.3, "by_depth_below_the_fermi_level_per_ev_and_atom": {"0.5 eV": 1.27, "1 eV": 1.42, "1.5 eV": 1.37, "2 eV": 0.99, "2.5 eV": 0.71, "3 eV": 0.85, "3.5 eV": 0.77, "4 eV": 0.53, "4.5 eV": 0.26, "5 eV": 0.17, "5.5 eV": 0.14, "6 eV": 0.1, "6.5 eV": 0.08, "7 eV": 0.06, "7.5 eV": 0.02, "8 eV": 0.0}}, "thermodynamics": {"method": "Our harmonic sums over the modes of cells 1 and 2, in r²SCAN without spin, by our plane-wave PAW DFT code, at constant volume and with no part for electrons or spins.", "known_error": "They weren't checked against measurements. They leave out anharmonicity, expansion, the glass transition and the configurational entropy.", "heat_capacity_j_per_g_k": {"100 K": 0.129, "150 K": 0.149, "200 K": 0.157, "250 K": 0.161, "300 K": 0.163, "400 K": 0.166, "500 K": 0.167, "600 K": 0.167}, "vibrational_entropy_at_300_k_j_per_k_and_mole_of_atoms": 40.9, "zero_point_energy_mev_per_atom": 22.9}, "notes_on_the_results": {"remarks": ["1 of the 6 melts showed Bragg peaks at first, and ended amorphous only when cooled again, faster.", "1 of the 6 melts ended with crystallites or stacked layers, and is left out."]}, "run_times": ["r²SCAN ground state and Kubo–Greenwood sums in our DFT code, 5 runs (98 to 102 atoms): 369 to 533 s each on 16 vCPUs (AMD EPYC).", "r²SCAN relaxation, perturbation theory and Allen–Feldman sums in our DFT code, 2 runs (98 to 99 atoms): 3,059 to 3,092 s each on 16 vCPUs (AMD EPYC)."]}